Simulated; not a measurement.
{"property": "capture of carriers at a defect's level", "host": "germanium", "formula": "Ge", "space_group": "Fd-3m", "defect": "Sb on a site of Ge next to a vacancy of Ge", "symbol": "Sb_Ge–v_Ge", "level": "(-1/-2)", "series": ["Capture at the levels of Sb_Ge–v_Ge in germanium", "Capture at the (-1/-2) level of Sb_Ge in germanium, alone and with a neighbouring defect", "Capture at the (-1/-2) level of v_Ge in germanium, alone and with a neighbouring defect"], "method": "Every value is calculated by DFT, and not measured, in our plane-wave PAW DFT code. Each is under its method's name: the screened hybrid HSE06; DD-r²SCAN, which is r²SCAN with a share of 1/ε∞ = 0.065 of unscreened exact exchange; the middle-range hybrid HISS; or plain r²SCAN, whose gap is too narrow. The cell has 216 sites, on the measured lattice (at 298 K, doi:10.1107/S0021889875010965), with a shifted 2×2×2 k-mesh and smooth cutoffs centred on 360 eV (HSE06 and HISS) and 390 eV (DD-r²SCAN and r²SCAN). The defect's runs and the band edges take large frozen cores for Ge. Each charge's start came from a search of many sites, shapes and spins in r²SCAN and HSE06, on an earlier build. HSE06 relaxed those starts. To find two states that a downhill path joins, one charge's structure is then given the other charge and relaxed. Each method relaxed both states at those spins, and followed each along the line through the minima, with closed shells kept unpolarised. Lower electronic states were searched for at both minima's structures, and not at the other points. The points take a looser SCF tolerance than the default, which moved a test's energy by under 0.2 meV. Where the carrier leaves its orbital on the defect, the difference of the two curves is extended as a straight line. Levels have Kumagai and Oba's correction (Phys. Rev. B 89, 195205), and count from that method's own band edges. Cross-sections follow Alkauskas, Yan and Van de Walle (Phys. Rev. B 90, 075202), on each method's anharmonic curves. All take HSE06's electron–phonon coupling with the bands within 26 meV of the edge, uncorrected for the cell's charge, and a point charge's Sommerfeld factor at HSE06's harmonic mean mass. That analysis is by our own code. There is no spin–orbit coupling, dispersion term, vibrational entropy or narrowing of the gap by vibrations.", "lab_check": {"result": "This kind missed most of the marks that were set before it was compared with measurements. Only its levels passed. The figures are HSE06's, mostly for Si, Ge and GaN, and no gate oxide or silicon nitride was checked.", "levels": "Passed in HSE06 and DD-r²SCAN, and missed in the other two. 55 of 57 were found, and missed by 0.13 eV on average (10% of the gap), and by up to 0.67. DD-r²SCAN's missed by 0.13, HISS's by 0.18 and r²SCAN's by 0.28. Differences within a host missed by 0.14 eV, which is 90% of their mean size, though those over 0.2 eV had the right sign in 93% of pairs. The only three in oxides (Ga₂O₃ and ZnO) were all about 0.4 eV too shallow (34 to 71% of their depth). HSE06's gaps of GaN and AlN are 8% too narrow, and the other hybrids' 5 to 16% too wide. Oxides' gaps may be further off.", "relaxation_energies": "Missed. 20 were too large by 0.17 eV on average (53% of the measured mean), as an offset and not a factor, and the other hybrids' were larger still. In GaN about 0.07 eV of that comes from how the measured ones are defined. Changes within a host were good to 28%, and those over 0.1 eV had the right sign in 96% of pairs. Ten phonon energies were 37% too low, largely as they leave out the ions beyond the cell.", "light": "Missed. All 16 energies were too low, by 0.45 eV on average (17%; DD-r²SCAN's missed by 12% and HISS's by 11%) and by up to 1.3 in ZnO, though changes over 0.2 eV within a host all had the right sign. Ten widths in GaN were within 11% on average, but their order was unreliable.", "cross_sections": "Missed badly. 30 of 44 got a value. The 16 that release under three times their relaxation energy were off by a median factor of 10, and by up to 10⁵. The other 14 were off by a median factor of about 6,000, and by up to 10¹⁰ or more, nearly all too low, as were all 7 at attractive centres.", "barriers": "Missed. The cross-sections' own had a value for only 11, which missed by 0.02 eV on average, or as much as their size. Of the 16 classical barriers on the curves, 8 were under 0.1 eV, and the rest were 0.12 to 2.3 eV. So a high barrier or a small cross-section here doesn't show that the real capture is slow."}, "known_error": "A random sample, of 69 levels of 25 defects, was repeated in HSE06 in a cell about twice as large, at one k-point. In gaps over 2 eV the levels moved by 0.3% of the gap on average, the relaxation energies by 1.5% of their mean and the barriers by 5% of theirs. In narrower gaps those were 1.3%, 7% and 27%, the last mostly in a few cases. Cross-sections typically moved under twofold, but at worst by over 10⁵ (in Ge). By the later, fuller set of those repeats, about one in nine distances between the minima, and one in seven Huang–Rhys factors, moved by 10% or more. Searching 26 crossings in all coordinates changed their barriers by about 20% of their mean, and lowered 5 by over 0.1 eV. In a small cell, VASP's HSE06 repeated 172 sums of the two relaxation energies to 0.3% of their mean in the wider gaps, and to 0.5% in the narrower. In one more it ended in another electronic state, and was 55% higher. A barrier that rests on an extended curve is rough. Searching 61 defects again, with three times the random moves, found a lower state at 7 of their 183 stable charges (4%).", "definitions": "Q is the mass-weighted distance along the straight line from the higher charge's minimum (x = 0) to the lower's (x = 1). A charge's relaxation energy is its energy at the other's structure above its own minimum. Its phonon energy is from the cell's curvature along Q about that minimum, and its Huang–Rhys factor counts the phonons in its relaxation. A barrier on the curves is the least classical energy at which the two states meet, with the carrier at its band's edge. Tunnelling or a crossing off the line can make a real activation energy far lower, and a repulsive centre's field adds to it. Marcus's is (released − λ)²/4λ, for the mean relaxation energy λ, where the two are within twofold. A capture is inverted if it releases more than the final charge's relaxation energy. Light's energies are vertical ones, between the level and that band's edge. They're given where they lie in the gap and both charges keep the carrier on the defect, and don't show that it glows. A width is at half height, for a Gaussian. It takes one vibration along the line for all those in the cell, and so is narrower than they would give wherever soft and stiff ones both take part. A cross-section is for direct capture by many phonons alone, into one final structure, and is the coefficient over √(3kT/m), with the density-of-states mass. It leaves out capture through excited or hydrogen-like states, other vibrations, Auger capture and light, so a real one can be far larger. The carrier is taken to be in its band, though many oxides trap holes by themselves. A host's atom between the sites, with an empty site beside it, has sometimes just swung aside by about 1 Å, with its bonds whole. A small v is a vacancy.", "notes_with_values_in_HSE06_unless_they_name_another_method": ["Some of these results are doubtful; see the notes after them."], "band_gap_eV": {"HSE06": 0.79, "DD-r²SCAN": 0.7, "HISS": 1.06, "r²SCAN": 0.45}, "level_above_valence_band_eV": {"HSE06": 0.36, "DD-r²SCAN": 0.35, "HISS": 0.6}, "distance_between_the_minima_u½Å": {"HSE06": 2.06, "DD-r²SCAN": 1.72, "HISS": 2.71}, "longest_move_of_an_atom_Å": {"HSE06": 0.09, "DD-r²SCAN": 0.08, "HISS": 0.13}, "states": [{"charge": -1, "net_spin_μB": 2, "structure_in_HSE06": "One Sb lies 0.41 Å from a 4-fold site of Ge, with 6 Ge at 2.65 to 3.41 Å. A 4-fold site of Ge is empty, 2.04 Å from the Sb.", "relaxation_energy_eV": {"HSE06": 0.05, "DD-r²SCAN": 0.04, "HISS": 0.13}, "phonon_energy_meV": {"HSE06": 11, "DD-r²SCAN": 11, "HISS": 13}, "Huang_Rhys_factor": {"HSE06": 4.9, "DD-r²SCAN": 3.5, "HISS": 11.0}}, {"charge": -2, "net_spin_μB": 1, "structure_in_HSE06": "One Sb lies 0.44 Å from a 4-fold site of Ge, with 6 Ge at 2.65 to 3.33 Å. A 4-fold site of Ge is empty, 2.01 Å from the Sb.", "relaxation_energy_eV": {"HSE06": 0.07, "DD-r²SCAN": 0.05, "HISS": 0.13}, "phonon_energy_meV": {"HSE06": 12, "DD-r²SCAN": 13, "HISS": 13}, "Huang_Rhys_factor": {"HSE06": 5.6, "DD-r²SCAN": 4.3, "HISS": 10.0}}], "electron_capture": {"reaction": "Sb_Ge–v_Ge(-1) + e⁻ → Sb_Ge–v_Ge(-2)", "centre": "repulsive", "energy_released_eV": {"HSE06": 0.43, "DD-r²SCAN": 0.36, "HISS": 0.46}, "barrier_rests_on_an_extended_curve_in": "HSE06, DD-r²SCAN and HISS", "barrier_on_the_curves_eV": {"HSE06": "0.6 to 2.0, by where the extension begins", "DD-r²SCAN": "0.4 to 0.9, by where the extension begins", "HISS": 0.27}, "Marcus's_barrier_eV": {"HSE06": 0.55, "DD-r²SCAN": 0.53, "HISS": 0.21}, "emitted_light_eV": {"HSE06": 0.36, "DD-r²SCAN": 0.3, "HISS": 0.33}, "its_width_at_0_K_eV": {"HSE06": 0.06, "DD-r²SCAN": 0.06, "HISS": 0.08}, "absorbed_light_that_frees_the_carrier_eV": {"HSE06": 0.48, "DD-r²SCAN": 0.4, "HISS": 0.6}, "direct_multiphonon_cross_section_at_300_K_cm²": {"HISS": 1.9e-19}, "in_HSE06": {"coupling_eV_per_u½Å": 0.0061, "coupling_taken_at": "Sb_Ge–v_Ge(-2)", "Sommerfeld_factor_at_300_K": 0.17}}, "hole_capture": {"reaction": "Sb_Ge–v_Ge(-2) + h⁺ → Sb_Ge–v_Ge(-1)", "centre": "attractive", "energy_released_eV": {"HSE06": 0.36, "DD-r²SCAN": 0.35, "HISS": 0.6}, "barrier_rests_on_an_extended_curve_in": "HSE06 and HISS", "barrier_on_the_curves_eV": {"HSE06": 0.81, "DD-r²SCAN": "not found, as too few points count", "HISS": 0.52}, "Marcus's_barrier_eV": {"HSE06": 0.37, "DD-r²SCAN": 0.49, "HISS": 0.41}, "emitted_light_eV": {"HSE06": 0.31, "DD-r²SCAN": 0.31, "HISS": 0.47}, "its_width_at_0_K_eV": {"HSE06": 0.05, "DD-r²SCAN": 0.04, "HISS": 0.09}, "absorbed_light_that_frees_the_carrier_eV": {"HSE06": 0.43, "DD-r²SCAN": 0.4, "HISS": 0.73}, "doubts_on_the_cross_section": "In HSE06 the capture releases over three times its relaxation energy, where one vibration gives far too little, and other routes usually take over. The coupling is that of one of several orbitals of nearly the same energy, so the carrier's own may differ. An attractive centre often captures much faster through its hydrogen-like states.", "direct_multiphonon_cross_section_at_300_K_cm²": {"HSE06": 3.1e-21, "HISS": 9.9e-20}, "its_range_among_the_hybrids_in_decades": 1.5, "in_HSE06": {"coupling_eV_per_u½Å": 0.023, "coupling_taken_at": "Sb_Ge–v_Ge(-1)", "Sommerfeld_factor_at_300_K": 5.9, "coefficient_at_300_K_cm³_per_s": 5.8e-14, "cross_section_cm²": {"150 K": 2.1e-24, "450 K": 2e-19}, "its_activation_energy_near_300_K_eV": 0.28}}, "agreement_between_methods": {"the_level_lies": {"in the gap's lower half": "HSE06 and DD-r²SCAN", "in the gap's upper half": "HISS"}, "the_electron's_capture_is": {"inverted": "HSE06, DD-r²SCAN and HISS"}, "the_hole's_capture_is": {"inverted": "HSE06, DD-r²SCAN and HISS"}, "range_of_λ_among_the_hybrids_as_percent_of_its_mean": 108}, "atoms_in_HSE06": {"orbital_that_takes_the_carrier": "By Löwdin's projections at x = 0.5 and one k-point, which can make like atoms differ, it has 14% on Ge3 (mostly p) and 11% on Ge2 (mostly p), and 26% on the half of the atoms that is furthest from the defect.", "bonds_and_near_distances_that_change_most_Å_from_-1_to_-2": ["Ge2–Ge1 3.354 → 3.198", "Ge3–Sb1 3.407 → 3.297", "Ge2–Sb1 3.406 → 3.324", "Ge2–Ge8 2.509 → 2.533", "Ge1–Ge7 2.509 → 2.533", "Ge12–Ge3 2.478 → 2.496", "Ge11–Ge15 2.474 → 2.458", "Ge9–Ge13 2.474 → 2.458", "Ge10–Ge14 2.474 → 2.463"], "shortest_distances_between_a_vacancy's_neighbours_Å": ["Ge–Ge 3.35 → 3.20 (4.00 in the perfect crystal)", "Ge–Ge 3.36 → 3.29 (4.00 in the perfect crystal)", "Ge–Ge 3.36 → 3.30 (4.00 in the perfect crystal)", "Ge–Sb 3.41 → 3.30 (4.00 in the perfect crystal)", "Ge–Sb 3.41 → 3.32 (4.00 in the perfect crystal)", "Ge–Sb 3.41 → 3.33 (4.00 in the perfect crystal)"], "columns": "atom | place at x = 0, in Å from the defect's middle | move to x = 1, in Å | moments at x = 0 and 1, in μB", "nearest_atoms": ["Sb1 | 0.59 -0.59 -0.59 | -0.02 0.02 0.02 | 0.04 0.02", "Ge1 | 0.55 1.82 1.82 | -0.03 0.01 -0.08 | 0.21 0.13", "Ge2 | -1.82 1.82 -0.55 | 0.08 0.01 0.03 | 0.21 0.13", "Ge3 | -1.82 -0.56 1.82 | 0.06 0.01 -0.06 | 0.22 0.03", "Ge4 | -0.59 -2.27 -2.27 | -0.01 0.01 0.02 | 0.02 0.01", "Ge5 | 2.27 -2.27 0.59 | -0.02 0.01 0.01 | 0.02 0.01", "Ge6 | 2.27 0.59 -2.27 | -0.01 0.00 0.01 | 0.02 0.00", "Ge7 | 2.15 0.62 3.34 | -0.04 0.01 -0.03 | 0.05 0.05", "Ge8 | -3.34 0.62 -2.15 | 0.03 0.01 0.04 | 0.05 0.05", "Ge9 | -3.34 -2.15 0.62 | 0.00 -0.01 0.05 | 0.05 0.02", "Ge10 | -0.62 3.34 -2.15 | -0.01 0.02 -0.01 | 0.05 0.02", "Ge11 | -0.62 -2.15 3.34 | -0.05 -0.01 0.00 | 0.05 0.01", "Ge12 | -3.38 0.58 3.38 | 0.03 -0.05 -0.03 | 0.03 0.00", "Ge13 | -4.79 -3.61 1.99 | -0.01 -0.02 0.00 | 0.03 0.01", "Ge14 | -1.99 4.79 -3.61 | 0.01 0.01 -0.01 | 0.03 0.02", "Ge15 | -1.99 -3.61 4.79 | 0.00 -0.02 0.01 | 0.03 0.01"]}, "curves_in_HSE06": {"columns": "x | Q in u½Å | the cell's energy in eV above its own minimum, of Sb_Ge–v_Ge(-1) | of Sb_Ge–v_Ge(-2). Brackets mark a point that the curve leaves out, as one charge's electrons are changing their state there or before it, and a dash one that wasn't obtained.", "points": ["-5.95 | -12.25 | 2.587 | –", "-4.38 | -9.02 | 1.399 | (1.792)", "-2.92 | -6.01 | 0.610 | (0.899)", "-1.53 | -3.15 | 0.161 | 0.358", "0.00 | 0.00 | 0.000 | 0.068", "0.25 | 0.52 | 0.004 | 0.040", "0.50 | 1.03 | 0.015 | 0.018", "0.75 | 1.55 | 0.032 | 0.005", "1.00 | 2.06 | 0.054 | 0.000", "2.38 | 4.91 | (0.302) | 0.156", "3.67 | 7.57 | (0.801) | 0.624", "4.91 | 10.12 | – | 1.429", "6.13 | 12.62 | – | 2.646"]}, "host_crystal": {"primitive_cell_Å": ["0.0000 2.8289 -2.8289", "-2.8285 -2.8288 0.0000", "0.0000 2.8289 2.8289"], "supercell_matrix": [[3, 6, 3], [3, 0, 3], [3, 0, -3]], "nearest_image_Å": 17, "means_over_directions_in_HSE06": {"optical_permittivity": 15.36, "static_permittivity": 15.4}, "masses_of_one_band_and_valley_in_HSE06": {"electron": {"density_of_states": 0.21, "harmonic_mean": 0.12}, "hole": {"density_of_states": 0.39, "harmonic_mean": 0.077}}}, "notes_on_the_results": {"notes_with_values_in_HSE06_unless_they_name_another_method": ["Sb_Ge–v_Ge(-1) has parallel spins that are shared among several atoms, which a hybrid's single determinant may favour too much.", "In the search for starts Sb_Ge–v_Ge(-1) had another spin within 0.1 eV, so its spin is undecided.", "In HSE06 the carrier moves to other atoms on the way to the conduction band, and the curves follow it. Its first orbital might give a lower barrier.", "In HSE06 and DD-r²SCAN the carrier's orbital reaches across much of the cell, so its values may depend on the cell's size.", "In DD-r²SCAN the range of the electron's barrier includes an extension from a point at which two orbitals seem to mix, which tends to be too high.", "In r²SCAN a carrier spread over the cell on relaxing, so there are no values."]}, "run_times": ["HSE06 relaxation and search for lower electronic states in our DFT code, 3 runs (215 atoms): 40 to 48 s each on one H200.", "HSE06 in our DFT code: both charges' relaxations, the points of both curves, and the searches for lower electronic states (215 atoms): 539 s on one H100.", "HSE06 relaxation of the perfect supercell, and band edges in the primitive cell, in our DFT code (216 atoms): 15 s on one H100.", "HSE06 electron–phonon couplings with the band edges in our DFT code (215 atoms): 309 s on one H200.", "DD-r²SCAN in our DFT code: both charges' relaxations, the points of both curves, and the searches for lower electronic states (215 atoms): 735 s on one H200.", "DD-r²SCAN relaxation of the perfect supercell, and band edges in the primitive cell, in our DFT code (216 atoms): 21 s on one H200.", "HISS in our DFT code: both charges' relaxations, the points of both curves, and the searches for lower electronic states (215 atoms): 423 s on one H200.", "HISS relaxation of the perfect supercell, and band edges in the primitive cell, in our DFT code (216 atoms): 36 s on one H200.", "r²SCAN in our DFT code: both charges' relaxations, the points of both curves, and the searches for lower electronic states (215 atoms): 2,416 s on 32 vCPUs (AMD EPYC).", "r²SCAN relaxation of the perfect supercell, and band edges in the primitive cell, in our DFT code (216 atoms): 46 s on 32 vCPUs (AMD EPYC)."]}